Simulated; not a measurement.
{"formula": "K2RaMnV2O8", "space_group": "P-3m1", "property": "effective masses", "method": {"name": "r²SCAN+U without spin–orbit coupling or phonons, as the bare bands' conductivity masses, averaged over each edge's carriers at 300 K", "program": "The DFT code and BoltzTraP2 26.3.1"}, "notes": ["A carrier's mass is the harmonic mean over directions.", "The distance to the next band is the least at one k-point, among the states within 0.1 eV of the edge.", "A density-of-states mass is that of one band with both spins which would hold as many carriers.", "The moments are held in their order, which a real crystal may have lost at 300 K. Another order, even of nearly the same energy, can halve or double a heavy mass.", "Values are capped at 50 mₑ. A heavier mass is only rough, and the interpolation's noise can make it far too light.", "These masses can depend strongly on the U, and with the same U two codes differed by a quarter in one of our tests. Real carriers in such a crystal may hop as small polarons, which are left out.", "The remaining notes are on the crystal's structure and ground state.", "Nearly all the compounds of Ra from which the hull is built are copies of like elements' compounds, so a missing competing phase is likelier than usual.", "In our tests on oxides of divalent Mn or Ni, the gap in r²SCAN with a U was mostly too narrow, by up to 1.8 eV.", "r²SCAN+U can choose the wrong magnetic order, or give one to a crystal that really has none."], "caution": "Some of these results are doubtful; see the notes after them.", "structure": {"cell": {"a": 5.736, "c": 7.456}, "sites": [["K", "2d", "1/3", "2/3", 0.3396], ["Ra", "1a", 0, 0, 0], ["Mn", "1b", 0, 0, 0.5], ["V", "2d", "1/3", "2/3", 0.7633], ["O", "2d", "1/3", "2/3", 0.9886], ["O", "6i", 0.1706, 0.8294, 0.6827]], "relaxed_in": "r²SCAN+U (U = 1.7 eV on Mn and 1 eV on V)", "starting_structure": "a guess, made by putting other elements into another crystal's structure, with its cell estimated from like compounds, by learned potentials and a fit to DFT's volumes"}, "values": {"electron_mass_mₑ": 3.6, "electron_masses_by_direction_mₑ": {"in the ab plane": 3.1, "along c": 5.4}, "electron_density_of_states_mass_mₑ": 3.1, "effective_density_of_conduction_states_at_300_K_per_cm3": 1.4e+20, "conduction_bottom_at": "Γ", "distance_to_the_next_conduction_band_of_its_spin_eV": 0.0, "distance_to_the_conduction_bottom_of_the_other_spin_eV": 0.12, "hole_mass_mₑ": 29, "hole_masses_by_direction_mₑ": {"in the ab plane": 22, "along c": "over 50"}, "hole_density_of_states_mass_mₑ": 18, "effective_density_of_valence_states_at_300_K_per_cm3": 2e+21, "valence_top_at": "A", "distance_to_the_next_valence_band_of_its_spin_eV": 0.0, "distance_to_the_valence_top_of_the_other_spin_eV": 1.09}, "ground_state": {"method": "r²SCAN+U", "program": "dft", "energy_above_hull_meV_per_atom": 0, "magnetic_order": "ferromagnetic", "kind_of_order_is_decided_in_this_method": false}, "notes_on_the_results": {"notes": ["Two bands of one spin meet at the conduction bottom, to within 5 meV.", "Holes, whose edge lies at A: 21.9 mₑ in the ab plane and 85 along c, with a harmonic mean of 29.1. Their density-of-states mass, that of one band with both spins which would hold as many carriers as all their valleys do, is 18.4 mₑ. Two bands of one spin meet at the edge, to within 5 meV. The other spin's edge lies about 1.09 eV lower.", "The remaining notes are on the crystal's structure and ground state.", "The magnetic order is undecided, since the lowest states are too close to rank with confidence.", "The gap depends on the order: in r²SCAN+U and on the same k-points, another state, with opposed spins and no net moment, has a gap that is 0.05 eV wider."], "on_the_method": {"known_error": "We have no test on magnets or on bands as narrow as its electrons' and holes', whose masses depend strongly on the functional and the U, and whose real carriers often hop as small polarons."}}, "run_times": {"this_property": ["r²SCAN+U single point with band energies, 6 runs (14 atoms, 288 k-points, spin-polarised): from 10 s (bands at 1 k-point) to 67 s (bands at 320 k-points) on 16 vCPUs, summing to 3.3 min.", "BoltzTraP2, band interpolation and Boltzmann transport (14 atoms, 10 bands, 267 irreducible k-points): 7 s on 4 vCPUs (AMD EPYC).", "Together these used 54 vCPU-minutes."]}}